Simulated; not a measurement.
{"material": "amorphous As₃₅Sb₁₇Te₄₈", "family": "chalcogenide glasses", "design": {"Ge": 0, "As": 35, "Sb": 17, "Si": 0, "Ga": 0, "chalcogens": {"Te": 100}}, "nominal_atomic_percent": {"As": 35, "Sb": 17, "Te": 48.0}, "method": "One small cell of this glass, which a learned potential quenched from the melt. r²SCAN-D3 in the DFT code relaxed the atoms without spin, in a cell whose volume the potential had set, and HSE06 was run on the result. A gap lies between a cell's highest filled and lowest empty levels at Γ. The gap without tail states leaves about four orbitals per hundred atoms out of each band. The formation energy is from the elements' crystals, with no correction. The quench is many orders of magnitude faster than any real melt's, and the glass has no hydrogen or pores, so a deposited film may be denser or lighter. This composition may crystallise or unmix when it is really melted. In tests r²SCAN-D3 lowered the potential's resting cells by 20 to 75 meV/atom, so the potential's structures are approximate. No glass with Sb and without Ge was compared with measurements. In such selenides this potential has given Sb four Se at 2.72 Å, where measured Ge–Ga–Sb–Se glasses have three at 2.58 Å, so this network may be its artefact.", "check_against_measurements": "None of these values has been checked against measurements.", "atoms_in_the_cell": {"As": 28, "Sb": 14, "Te": 39}, "shows_crystalline_order": false, "formation_energy_ev_per_atom": 0.074, "r2scan_gap_ev": 0.194, "r2scan_gap_without_tail_states_ev": 0.941, "hse06_gap_ev": 0.313, "hse06_gap_without_tail_states_ev": 1.205, "relaxation": {"converged": true, "steps": 42, "energy_change_ev": -2.564, "largest_force_left_ev_per_angstrom": 0.019}, "structure_from_the_learned_potential": {"cubic_cell_side_angstrom": 13.759, "positions_angstrom": {"As": [[6.828, 8.304, 2.602], [0.93, 11.031, 3.664], [3.316, 12.279, 12.258], [5.768, 12.42, 12.406], [4.909, 5.684, 6.028], [11.363, 5.053, 5.789], [13.669, 2.84, 6.699], [6.373, 13.35, 8.099], [0.294, 13.198, 7.432], [10.898, 9.444, 10.22], [1.029, 1.548, 8.539], [1.335, 9.459, 12.135], [6.397, 10.506, 0.113], [3.992, 13.192, 8.795], [2.639, 10.638, 0.219], [2.831, 0.443, 13.729], [6.291, 5.886, 2.21], [3.454, 12.22, 6.542], [0.012, 7.135, 10.692], [4.443, 8.933, 13.718], [0.621, 3.203, 11.79], [9.81, 2.755, 11.13], [3.457, 1.714, 7.947], [1.023, 11.15, 10.305], [5.186, 0.228, 0.73], [3.042, 3.864, 1.098], [5.896, 11.591, 6.404], [11.595, 7.608, 11.768]], "Sb": [[1.275, 5.669, 12.696], [6.341, 2.88, 12.841], [5.299, 8.339, 6.408], [7.311, 5.316, 4.761], [7.398, 11.42, 9.77], [8.445, 6.252, 13.248], [12.855, 8.783, 0.75], [9.87, 2.178, 4.498], [11.537, 13.263, 8.619], [9.398, 7.701, 7.893], [5.935, 5.081, 8.422], [1.752, 6.19, 7.536], [10.962, 11.21, 12.286], [11.283, 12.537, 3.499]], "Te": [[4.445, 8.985, 3.473], [11.856, 7.58, 6.233], [3.565, 0.891, 5.478], [3.298, 5.039, 9.587], [13.439, 12.144, 1.595], [0.986, 8.519, 2.877], [8.805, 3.467, 0.446], [7.385, 2.34, 10.193], [13.092, 5.331, 8.897], [5.878, 5.618, 12.285], [12.846, 5.9, 0.646], [6.817, 12.627, 4.172], [3.111, 2.153, 11.747], [9.194, 13.124, 11.164], [9.668, 0.845, 2.022], [5.017, 2.624, 2.297], [9.239, 10.687, 7.602], [13.253, 2.09, 0.094], [8.105, 9.302, 12.274], [13.131, 9.73, 8.786], [4.522, 12.198, 2.582], [10.318, 4.962, 3.35], [7.113, 2.397, 4.931], [6.535, 7.812, 9.107], [3.744, 8.774, 11.181], [9.939, 5.589, 10.847], [13.56, 0.678, 5.162], [9.123, 4.754, 7.294], [12.624, 10.634, 5.253], [1.676, 4.267, 5.355], [9.624, 13.435, 6.245], [9.478, 10.931, 2.009], [2.634, 9.052, 7.41], [11.328, 2.286, 8.984], [3.681, 5.993, 2.611], [8.124, 8.239, 5.055], [10.454, 8.356, 2.273], [0.938, 2.859, 2.358], [13.163, 12.922, 11.383]]}}, "structure_relaxed_by_dft": {"cubic_cell_side_angstrom": 13.759, "positions_angstrom": {"As": [[5.606, 8.772, 2.487], [0.891, 11.38, 3.594], [3.317, 12.594, 12.355], [5.781, 12.764, 12.167], [5.045, 5.75, 6.246], [11.437, 4.678, 5.38], [13.548, 2.908, 7.019], [6.181, 13.313, 8.238], [0.314, 13.193, 7.62], [11.015, 8.906, 10.298], [0.989, 1.545, 8.743], [1.702, 9.482, 12.171], [6.499, 11.136, 0.124], [3.74, 13.06, 8.747], [2.682, 10.95, 0.302], [3.054, 0.8, 0.08], [5.551, 6.327, 2.19], [3.259, 12.237, 6.435], [0.441, 7.115, 10.925], [4.675, 9.496, 0.196], [0.986, 3.455, 11.744], [9.909, 2.576, 10.713], [3.368, 1.675, 8.048], [1.088, 11.118, 10.384], [5.304, 0.576, 1.149], [2.772, 3.954, 1.426], [5.68, 11.604, 6.474], [11.968, 7.308, 11.943]], "Sb": [[1.766, 5.745, 12.943], [6.547, 2.905, 12.82], [5.571, 8.37, 6.712], [7.119, 5.571, 4.554], [6.882, 11.439, 10.068], [8.947, 6.026, 12.675], [12.829, 8.771, 0.328], [9.6, 1.99, 4.036], [11.71, 12.75, 8.913], [9.739, 7.578, 7.005], [6.051, 5.134, 8.704], [1.882, 6.295, 7.29], [10.461, 10.616, 12.37], [11.116, 12.485, 3.515]], "Te": [[3.721, 9.321, 4.252], [12.179, 7.192, 5.461], [3.374, 0.94, 5.487], [3.319, 5.212, 9.465], [13.335, 12.489, 1.627], [1.341, 8.875, 2.813], [9.237, 3.437, 0.064], [7.359, 2.038, 10.192], [13.431, 5.512, 8.957], [6.146, 5.64, 12.188], [13.459, 6.088, 1.051], [6.856, 12.361, 4.287], [3.509, 2.374, 11.759], [9.121, 12.847, 11.262], [9.288, 0.504, 1.727], [5.168, 2.807, 2.587], [9.055, 10.471, 7.737], [13.538, 2.115, 13.554], [7.871, 9.26, 12.573], [13.125, 9.673, 8.937], [4.173, 12.594, 2.745], [10.25, 4.564, 2.975], [6.849, 2.238, 4.87], [7.076, 7.764, 9.098], [4.071, 8.893, 11.05], [9.959, 5.15, 10.118], [13.202, 0.69, 5.502], [9.111, 4.629, 6.764], [12.742, 10.843, 5.317], [1.634, 4.018, 5.498], [9.186, 12.707, 6.141], [9.451, 10.772, 2.015], [3.22, 9.288, 8.333], [10.905, 1.747, 8.44], [3.117, 5.964, 3.002], [8.1, 8.29, 4.808], [10.667, 8.305, 2.106], [0.578, 2.969, 2.403], [13.03, 12.7, 11.492]]}}, "run_times": ["a learned potential's quench at 0.5 K/ps in LAMMPS, 4 melts to a run, 4 runs (400 atoms): 6,191 to 6,491 s each on 4 vCPUs (AMD EPYC).", "a learned potential's quench of 6 small cells in LAMMPS (81 atoms): 261 s on 4 vCPUs (AMD EPYC).", "r²SCAN-D3 relaxation, 6 runs (80 to 81 atoms): 163 to 641 s each on 16 vCPUs (AMD EPYC).", "r²SCAN-D3 single point, 6 runs (80 to 81 atoms): 9 to 19 s each on 16 vCPUs (AMD EPYC, Intel Xeon).", "HSE06 single point, 6 runs (80 to 81 atoms): 25 to 57 s each on 16 vCPUs (AMD EPYC)."]}